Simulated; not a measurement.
{"formula": "Cd2SnGeP4", "space_group": "I-4", "property": "self-trapping of a carrier as a small polaron", "of": {"carrier": "electron"}, "method": {"name": "r²SCAN supercell at one k-point, searched from several distortions in PBEsol, with the carrier's self-interaction avoided by taking its energy from an orbital of the distorted, neutral cell and its forces from a run with a twentieth of it", "program": "VASP 6.6.1, with our DFT code for the permittivities", "known_error": "In 34 cases in oxides and halides, of which only three were free holes, it agreed with measurement on whether a carrier traps itself."}, "notes": ["A starting distortion around a single atom was calculated for Ge, Sn and Cd, and for no other element.", "Only a few of the crystal's bonds and sites were distorted, so a trap elsewhere isn't ruled out.", "The values leave out spin–orbit coupling."], "values": {"trapping_energy_eV": 0.0}, "structure": {"cell": {"a": 5.845, "c": 11.227}, "sites": [["Cd", "2a", 0, 0, 0], ["Cd", "2c", 0, 0.5, 0.25], ["Sn", "2b", 0, 0, 0.5], ["Ge", "2d", 0, 0.5, 0.75], ["P", "8g", 0.2293, 0.2649, 0.6309]], "relaxed_in": "r²SCAN", "starting_structure": "a calculated one from the Open Quantum Materials Database"}, "ground_state": {"method": "r²SCAN", "program": "our DFT code", "energy_above_hull_meV_per_atom": 4, "magnetic_order": "none"}, "notes_on_the_results": {"notes": ["The supercell has 48 atoms, and its images lie 10.8 Å apart. In that cell, at one mean-value k-point, away from Γ, VASP relaxed four starting distortions with PBEsol, in which none bound the electron, and then the likeliest of them with r²SCAN. In r²SCAN, at that k-point, the undistorted cell's lowest empty orbital is 53% on P, 20% on Ge, 14% on Cd and 13% on Sn, counting only what lies within spheres about the atoms, which would miss much of it if it is s-like.", "No self-trapped electron was found. From the likeliest starting structure it spread too far to count as localised in both functionals, even when the forces that it exerts on the atoms were artificially increased. So the trapping energy is given as 0. A large polaron, wider than the cell, isn't ruled out.", "The remaining notes are on the crystal's structure and ground state.", "At its size, the gap in r²SCAN is typically 20 to 40% too narrow, by our tests, and can be under half the real one."]}, "run_times": {"this_property": ["Our DFT code, r²SCAN single point (8 atoms, 4×4×4 k-mesh): 6 s on 4 vCPUs (Intel Xeon 6975P-C).", "Our DFT code, r²SCAN DFPT Γ-point phonons, permittivity and Born charges with their ground state (8 atoms, 128 k-points, further k-points of its own for the field's response): 97 s on 16 vCPUs (AMD EPYC).", "pydefect, finite-size charge corrections, 2 runs: 2 s each on 4 vCPUs (Intel Xeon)."]}}